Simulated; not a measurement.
{"formula": "Sc4CuC2Bi", "space_group": "P-6m2", "property": "orbital make-up of the electronic states", "method": {"name": "r²SCAN, with Löwdin's projections of the states", "program": "our DFT code", "known_error": "In our tests on 61 crystals, our DFT code and VASP agreed within 0.05 eV on a centre and 1 point on a share nine times in ten, but another choice of orbitals often changes a share by 10 to 60% of itself, and typically moves a centre by 0.1 eV, or by 0.3 for an early metal's d and 0.7 for a metal's p."}, "notes": ["Our DFT code projects the states on free atoms' orbitals, made orthogonal by Löwdin's method, and our own script averages over energy, so counts and shares are approximate.", "A shell's centre is the mean energy of the middle 80% of its filled states, over all its element's atoms, and its marks are the means around their 10% and 90% points. Its count includes its share of the bonds, so a formally empty shell has one too.", "Energies are from the Fermi level, and states are counted down to −12 eV, or −17 for Sc 3d, C 2p, Bi 6s and Bi 6p. A shell may have gaps between its marks, so its centre is a mean and needn't be a level. Weight in a distant band can pull a mark far out, and the centre too.", "Densities of states are of both spins, and are converged to about 5%, except beside narrow peaks and in dips. Those at the Fermi level are averaged over about 0.1 eV, so beside a steep edge they take in its tail.", "The rest of the states lies in shells that aren't named, such as most elements' outer s, or in no orbital, as between the atoms. Most metals' empty p shells aren't projected on, so their neighbours' counts and shares take in part of that weight.", "The d shell of Sc is wide enough to take in part of the neighbours' states, so its weight in the filled states and at the Fermi level can be too high.", "These states are calculated without spin–orbit coupling, which would split Bi 6p."], "caution": "The crystal's structure or ground state is in some doubt; see the notes after the results.", "structure": {"cell": {"a": 3.412, "c": 13.775}, "sites": [["Sc", "2g", 0, 0, 0.3162], ["Sc", "2h", "1/3", "2/3", 0.1426], ["Cu", "1a", 0, 0, 0], ["C", "2i", "2/3", "1/3", 0.2347], ["Bi", "1d", "1/3", "2/3", 0.5]], "relaxed_in": "r²SCAN", "starting_structure": "a calculated one from the Open Quantum Materials Database"}, "values": {"filled_shells": {"Sc 3d": {"electrons_per_atom": 1.8, "centre_eV": null, "lower_mark_eV": null, "upper_mark_eV": -0.4}, "Cu 3d": {"electrons_per_atom": 9.7, "centre_eV": -3.13, "lower_mark_eV": -3.5, "upper_mark_eV": -2.6}, "C 2p": {"electrons_per_atom": 3.5, "centre_eV": -2.23, "lower_mark_eV": -3.6, "upper_mark_eV": -1.6}, "Bi 6s": {"electrons_per_atom": 1.8, "centre_eV": -11.42, "lower_mark_eV": -13.1, "upper_mark_eV": -7.4}, "Bi 6p": {"electrons_per_atom": 3.6, "centre_eV": -3.2, "lower_mark_eV": null, "upper_mark_eV": -1.1}}, "states_at_the_fermi_level_per_eV_per_atom": 0.35, "mean_states_per_eV_per_atom_in_ranges_from_the_fermi_level": {"−1.5 to 0 eV": 0.21, "−0.3 to 0 eV": 0.43, "0 to 0.3 eV": 0.36, "0 to 1.5 eV": 0.55}, "shares_at_the_fermi_level_percent": {"Sc 3d": 65, "Bi 6p": 12, "C 2p": 4, "Cu 3d": 2, "Bi 6s": 1, "the rest": 17}, "states_at_the_fermi_level_per_eV_per_atom_of_its_element": {"Sc 3d": 0.46, "Cu 3d": 0.059, "C 2p": 0.05, "Bi 6s": 0.015, "Bi 6p": 0.33}}, "ground_state": {"method": "r²SCAN", "program": "our DFT code", "energy_above_hull_meV_per_atom": 85, "magnetic_order": "ferromagnetic", "kind_of_order_is_decided_in_this_method": false}, "notes_on_the_results": {"notes": ["Part of Sc 3d lies far down, among the s bands, which pull its lower mark down to −6.9 eV, and can pull its centre too, which comes out at −2.29 eV, so neither is given as a value.", "Part of Bi 6p lies far down, among the s bands, which pull its lower mark down to −6.0 eV, so that isn't given as a value.", "Within 1.5 eV of the Fermi level the density of states, per eV and atom and averaged over about 0.1 eV, is highest (0.85) at the lower end of that range. Within 1.5 eV of the Fermi level it is lowest (0.071) at −0.95 eV.", "The remaining notes are on the crystal's structure and ground state.", "The magnetic order is undecided, since a rougher run with opposed spins, which are slight within the atomic spheres, ended near or below parallel spins and wasn't followed up. DFT often gives a metal weak moments that the real one lacks, so this one's may not be real."]}, "run_times": {"this_property": ["Our DFT code, r²SCAN single point with density of states (8 atoms, 432 k-points, 2,420-point k-mesh for the density of states, spin-polarised): 36 s on 16 vCPUs (AMD EPYC)."]}}